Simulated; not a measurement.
{"material": "amorphous SiO₂/largely crystalline HfO₂ with an oxide layer of In, at 3.6×10¹⁴ cations/cm²", "family": "thinner and thicker dipole layers between amorphous silica and largely crystalline hafnia", "design": {"dopant": "In", "codopant": null, "share": 50, "cations": 4}, "added_cations_1e14_per_cm2": {"In": 3.63}, "method": "Learned potentials made this structure. NEP89 quenched the two films, and PET-MAD relaxed them, and then, with every mass set to 25 u, melted the middle of the stack at 5000 K, held it at 3200 K for 4.5 ps, cooled it to 1400 K in 9 ps and then to 100 K, and relaxed it. r²SCAN at 500 eV (PAW, Γ point, dipole correction) then relaxed it for up to 12 steps, towards 0.12 eV/Å. Atoms tagged 0 stayed where the potentials put them, and those tagged 2 moved as one body. The undoped stacks' and crystalline oxides' values were calculated beforehand in the DFT code, with the same PAW files. A threshold shift is the vacuum step of a blank, which is the same stack with a layer of HfO₂, less this stack's. The blank's layer has as many cations as this one. What HSE06 adds to the blank is taken from a blank with eight. No cell was tested for whether bonds still join the silica to the hafnia.", "check_against_measurements": "At this dose the method failed its check. With La, Al and Y, mean shifts from the blank were 0.165 V off, where predicting no shift gives 0.166, though the three came out in the measured order. From the stack with no layer, which wasn't the check's zero, they were 0.05 V off. The measured values were interpolated or scaled from other doses, and the other elements and quantities are unchecked at this one. No measured shift was compared for In.", "limits": "There is no silicon channel, gate metal or fixed charge, and the layer was put at the interface by hand. The potentials have no explicit long-range electrostatics. PET-MAD's energies favour large dipoles more than r²SCAN's do, so it probably exaggerates differences between layers. The slab's free faces can set its gap. The melt's height is fixed by an assumed volume for each oxide, which the added thickness mostly repeats.", "note": "This is one small glass. Its step scatters from glass to glass by 0.6 to 1.2 V, depending on the layer, so only the mean of many is a prediction. A state's shares are as the DFT code divides it among the atoms, and another division would give other shares.", "zero_of_the_shifts": "The blank only adds HfO₂ to HfO₂, which should shift nothing, yet its vacuum step lies 0.21 ± 0.05 V from that of the stack with no layer, for an unknown cause. So the zero of these shifts is unsure by about that much, and those from the blank were mostly more negative than the measured ones. This layer's mean shift is negative from the blank and positive from the stack with no layer, so the calculation doesn't show which way it moves a threshold.", "threshold_shift_of_all_cells_V": {"mean": -0.152, "standard_error": 0.062, "cells": 127, "mean_from_the_stack_with_no_layer": 0.06}, "r2SCAN": {"vacuum_step_hafnia_less_silica_eV": -1.641, "slab_gap_eV": 3.434, "highest_filled_state_shares": {"Si": 0.02, "O": 0.96, "Hf": 0.02, "In": 0.01}, "lowest_empty_state_shares": {"Si": 0.03, "O": 0.5, "Hf": 0.06, "In": 0.41}, "threshold_shift_V": 0.953, "largest_force_left_eV_per_angstrom": 0.294, "dopants": {"In": {"effective_coordination_number": 4.88, "oxygen_bond_angstrom": 2.138, "share_of_its_oxygens_on_Si": 0.39, "share_of_its_oxygens_on_Hf": 0.78}}, "Si_O_Si_bridges": 42, "oxygens_on_one_Si": 12, "O_O_bonds": 0}, "structure_from_the_learned_potentials": {"cell_angstrom": [10.5, 10.5, 28.0], "elements": "Si O O O O O O O O O Si O Si O O Si Si Si O O O O Si O O O O O Si O O Si O O O Si Si O O O O O O O O Si O Si O O Si Si Si O Si Si Si Si O O Si O O Si O O O Si O O Si O O O Hf Hf Hf O O Hf Hf O O O O Hf O O O Hf O O Hf O O O Hf O O Hf Hf Hf O Hf O O O O Hf O Hf O O O Hf Hf O O O O Hf O Hf O Hf O O O O Hf O O O O O O O Hf O O O O Hf Hf In O O In O O O O In In", "tags": "1011111110001011000010010010010011111100010010001011111110001100110001112112111111112222111212121212212112212222211121222121221212221121112112221111111111", "positions_angstrom": [[6.616, 6.913, 13.925], [1.604, 3.578, 8.857], [8.89, 1.695, 9.889], [0.353, 3.06, 11.059], [4.904, 2.006, 14.851], [8.345, 9.665, 10.043], [6.307, 0.206, 13.294], [7.349, 5.556, 13.394], [5.147, 9.67, 11.147], [5.848, 6.997, 9.22], [1.526, 3.075, 7.324], [8.261, 9.441, 5.593], [5.884, 1.77, 13.586], [1.726, 1.472, 7.259], [9.205, 8.113, 17.334], [9.217, 8.365, 13.946], [8.939, 3.014, 6.239], [4.393, 4.19, 7.266], [9.164, 0.213, 7.716], [5.529, 4.785, 6.208], [4.473, 1.455, 10.113], [5.599, 0.946, 6.422], [9.341, 0.075, 6.099], [8.679, 5.099, 16.586], [7.541, 5.536, 7.778], [2.897, 3.779, 6.661], [5.219, 2.477, 12.323], [0.413, 10.182, 5.837], [8.28, 0.438, 9.037], [2.519, 7.187, 12.954], [4.138, 5.215, 8.499], [7.196, 8.347, 6.225], [1.669, 5.308, 11.165], [5.857, 8.02, 12.982], [0.714, 0.657, 9.992], [10.2, 1.592, 10.844], [1.278, 9.68, 9.682], [5.471, 4.175, 10.366], [1.435, 9.415, 8.077], [3.192, 10.084, 6.188], [8.231, 4.339, 5.536], [9.919, 0.932, 12.27], [5.116, 2.912, 7.962], [6.744, 0.899, 8.752], [8.451, 7.068, 9.971], [7.1, 5.345, 6.218], [7.702, 2.66, 7.263], [7.386, 6.855, 8.721], [0.242, 8.562, 10.265], [7.171, 6.848, 5.538], [1.645, 3.826, 10.473], [4.94, 5.673, 9.833], [4.601, 2.865, 10.894], [7.322, 2.463, 13.901], [4.234, 10.359, 10.0], [9.16, 8.399, 10.665], [5.24, 9.514, 12.768], [1.708, 10.411, 6.82], [7.702, 8.119, 7.755], [9.097, 1.572, 5.448], [2.742, 4.29, 14.806], [7.839, 7.791, 14.58], [4.488, 10.1, 8.418], [6.295, 1.896, 7.56], [9.075, 8.405, 12.308], [2.765, 9.722, 10.316], [5.653, 8.899, 6.243], [4.717, 10.113, 6.808], [10.487, 3.394, 6.75], [3.048, 3.251, 11.011], [2.893, 5.841, 12.152], [4.091, 6.218, 11.088], [4.674, 6.059, 22.552], [1.111, 6.126, 18.926], [5.018, 6.121, 16.838], [6.113, 9.562, 21.026], [10.353, 2.45, 17.118], [5.507, 6.349, 14.959], [1.171, 0.95, 16.822], [7.633, 0.976, 18.428], [2.028, 7.6, 14.811], [3.602, 2.643, 18.339], [6.317, 2.627, 18.831], [6.303, 4.175, 16.701], [2.232, 6.061, 22.501], [0.862, 2.561, 21.02], [9.925, 9.56, 22.552], [4.998, 0.812, 20.734], [3.772, 0.673, 16.74], [5.045, 2.502, 16.905], [9.266, 0.475, 17.397], [10.247, 7.811, 20.738], [2.527, 7.795, 18.367], [4.999, 7.81, 20.739], [0.743, 4.3, 17.202], [10.248, 4.312, 20.736], [0.107, 9.579, 16.641], [2.232, 2.561, 22.494], [9.398, 9.829, 14.756], [8.779, 4.309, 22.129], [6.116, 2.56, 21.03], [7.62, 4.41, 18.353], [9.925, 6.06, 22.552], [7.608, 7.714, 18.456], [1.121, 7.689, 16.878], [4.998, 4.309, 20.738], [2.274, 0.808, 20.538], [6.762, 9.597, 18.892], [0.864, 6.061, 21.026], [2.232, 9.564, 22.499], [3.526, 4.308, 22.126], [7.483, 2.563, 22.508], [7.526, 4.306, 20.545], [3.675, 9.479, 18.68], [2.365, 4.288, 18.415], [10.235, 6.188, 17.352], [7.526, 0.816, 20.545], [1.143, 2.467, 18.928], [7.525, 7.81, 20.544], [4.673, 9.56, 22.55], [3.526, 0.809, 22.124], [8.829, 2.771, 18.396], [6.113, 6.059, 21.028], [3.759, 4.278, 16.195], [3.527, 7.809, 22.128], [7.483, 9.564, 22.499], [6.208, 7.834, 17.032], [2.276, 4.312, 20.54], [10.489, 7.536, 14.494], [8.778, 7.81, 22.128], [9.927, 2.559, 22.549], [10.247, 0.81, 20.734], [9.446, 2.72, 15.349], [3.328, 4.728, 13.314], [4.674, 2.558, 22.552], [1.112, 9.57, 18.7], [1.84, 5.6, 15.196], [2.468, 0.749, 18.409], [7.483, 6.062, 22.501], [6.354, 0.869, 16.906], [8.881, 6.026, 18.852], [2.276, 7.81, 20.544], [0.863, 9.561, 21.024], [8.779, 0.81, 22.129], [9.003, 1.215, 13.997], [3.578, 5.954, 18.37], [3.633, 7.744, 16.489], [2.88, 0.806, 14.787], [2.13, 2.775, 14.765], [1.636, 9.611, 15.201], [6.291, 6.007, 18.76], [3.906, 9.841, 13.634], [7.856, 4.256, 14.886], [5.101, 9.561, 17.122]]}, "structure_after_r2SCAN": {"cell_angstrom": [10.5, 10.5, 28.0], "elements": "Si O O O O O O O O O Si O Si O O Si Si Si O O O O Si O O O O O Si O O Si O O O Si Si O O O O O O O O Si O Si O O Si Si Si O Si Si Si Si O O Si O O Si O O O Si O O Si O O O Hf Hf Hf O O Hf Hf O O O O Hf O O O Hf O O Hf O O O Hf O O Hf Hf Hf O Hf O O O O Hf O Hf O O O Hf Hf O O O O Hf O Hf O Hf O O O O Hf O O O O O O O Hf O O O O Hf Hf In O O In O O O O In In", "tags": "1011111110001011000010010010010011111100010010001011111110001100110001112112111111112222111212121212212112212222211121222121221212221121112112221111111111", "positions_angstrom": [[6.617, 6.966, 13.572], [1.604, 3.578, 8.857], [8.881, 1.716, 9.861], [0.328, 3.085, 11.049], [4.789, 2.308, 14.513], [8.341, 9.663, 10.032], [6.257, 0.283, 13.327], [7.296, 5.646, 12.924], [5.114, 9.973, 11.119], [5.848, 6.997, 9.22], [1.526, 3.075, 7.324], [8.261, 9.441, 5.593], [5.851, 1.882, 13.378], [1.726, 1.472, 7.259], [9.42, 8.402, 16.955], [9.205, 8.37, 13.844], [8.939, 3.014, 6.239], [4.393, 4.19, 7.266], [9.164, 0.213, 7.716], [5.529, 4.785, 6.208], [4.142, 1.577, 9.889], [5.599, 0.946, 6.422], [9.341, 0.075, 6.099], [8.873, 5.368, 16.001], [7.541, 5.536, 7.778], [2.897, 3.779, 6.661], [5.206, 2.306, 12.01], [0.413, 10.182, 5.837], [8.28, 0.438, 9.037], [2.375, 7.409, 12.663], [4.138, 5.215, 8.499], [7.196, 8.347, 6.225], [1.549, 5.416, 11.023], [5.968, 8.15, 12.658], [0.719, 0.688, 9.927], [10.204, 1.609, 10.79], [1.265, 9.693, 9.664], [5.43, 4.226, 10.349], [1.435, 9.415, 8.077], [3.192, 10.084, 6.188], [8.231, 4.339, 5.536], [9.934, 0.904, 12.187], [5.116, 2.912, 7.962], [6.744, 0.899, 8.752], [8.468, 7.052, 9.941], [7.1, 5.345, 6.218], [7.702, 2.66, 7.263], [7.386, 6.855, 8.721], [0.244, 8.56, 10.209], [7.171, 6.848, 5.538], [1.585, 3.89, 10.446], [4.923, 5.716, 9.806], [4.49, 2.92, 10.73], [7.272, 2.606, 13.612], [4.134, 10.464, 9.941], [9.173, 8.387, 10.604], [5.251, 9.599, 12.685], [1.708, 10.411, 6.82], [7.702, 8.119, 7.755], [9.097, 1.572, 5.448], [2.664, 4.633, 14.686], [7.835, 7.709, 14.381], [4.488, 10.1, 8.418], [6.295, 1.896, 7.56], [9.127, 8.363, 12.226], [2.738, 9.722, 10.327], [5.653, 8.899, 6.243], [4.717, 10.113, 6.808], [10.487, 3.394, 6.75], [2.996, 3.405, 11.06], [2.761, 6.018, 11.971], [4.015, 6.318, 10.975], [4.853, 6.338, 22.07], [1.301, 6.436, 18.384], [5.211, 6.362, 16.493], [6.291, 9.841, 20.543], [10.56, 2.697, 16.587], [5.435, 6.462, 14.543], [1.365, 1.138, 16.36], [7.801, 1.266, 17.951], [2.36, 8.092, 14.505], [3.764, 2.903, 17.984], [6.481, 2.876, 18.363], [6.435, 4.457, 16.262], [2.411, 6.34, 22.018], [1.041, 2.84, 20.538], [10.103, 9.839, 22.07], [5.177, 1.09, 20.252], [3.943, 0.92, 16.377], [5.185, 2.783, 16.576], [9.44, 0.77, 16.942], [10.426, 8.09, 20.255], [2.722, 8.086, 17.971], [5.178, 8.088, 20.256], [0.82, 4.547, 16.826], [10.427, 4.59, 20.254], [0.184, 9.826, 16.207], [2.411, 2.84, 22.011], [9.259, 9.882, 14.548], [8.957, 4.588, 21.647], [6.294, 2.839, 20.548], [7.888, 4.708, 17.842], [10.103, 6.339, 22.069], [7.826, 7.944, 17.995], [1.396, 8.149, 16.466], [5.177, 4.588, 20.255], [2.452, 1.087, 20.056], [6.925, 9.873, 18.393], [1.042, 6.34, 20.544], [2.411, 9.843, 22.016], [3.705, 4.587, 21.644], [7.662, 2.842, 22.026], [7.705, 4.585, 20.063], [3.878, 9.756, 18.281], [2.508, 4.598, 17.943], [10.524, 6.486, 16.577], [7.704, 1.095, 20.063], [1.302, 2.712, 18.438], [7.704, 8.089, 20.062], [4.852, 9.838, 22.067], [3.705, 1.088, 21.641], [8.999, 3.037, 17.862], [6.291, 6.338, 20.545], [3.771, 4.564, 15.977], [3.706, 8.088, 21.645], [7.662, 9.843, 22.016], [6.39, 8.057, 16.593], [2.455, 4.591, 20.057], [10.482, 7.65, 14.536], [8.956, 8.089, 21.646], [10.105, 2.838, 22.067], [10.426, 1.089, 20.252], [9.509, 2.879, 14.887], [3.201, 4.988, 13.186], [4.852, 2.837, 22.07], [1.276, 9.877, 18.34], [1.858, 6.019, 15.117], [2.627, 1.005, 18.002], [7.662, 6.34, 22.018], [6.535, 1.172, 16.399], [9.099, 6.274, 18.241], [2.454, 8.089, 20.061], [1.042, 9.84, 20.542], [8.957, 1.089, 21.646], [8.842, 1.241, 13.799], [3.783, 6.262, 17.981], [3.848, 8.073, 16.077], [2.838, 1.124, 14.556], [1.988, 3.136, 14.718], [1.527, 9.94, 14.575], [6.499, 6.251, 18.314], [3.927, 9.717, 13.66], [7.998, 4.427, 14.406], [5.312, 9.824, 16.701]]}, "run_times": ["melt and quench of 2 cells with the learned potential PET-MAD, 64 runs (154 atoms): 1,990 to 5,156 s each on 4 vCPUs (AMD EPYC, Intel Xeon).", "r²SCAN relaxation, 127 runs (154 atoms): 94 to 569 s each on 16 vCPUs (AMD EPYC, Intel Xeon).", "HSE06 single point, 4 runs (154 atoms): 332 to 412 s each on 16 vCPUs (AMD EPYC)."]}